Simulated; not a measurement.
{"formula": "AgIn2SbTe2", "space_group": "Cmc2_1", "property": "point defect", "of": {"defect": "F on Te's site"}, "method": {"name": "r²SCAN+rVV10 supercell at one k-point, searched from several starting structures in PBEsol, corrected for its size, and set against HSE06's band edges", "program": "VASP 6.6.1, with our DFT code for the band edges and the permittivity, and pydefect 0.10.1 for the correction"}, "notes": ["The remaining notes are on the crystal's structure and ground state.", "r²SCAN+rVV10 puts Cu's and Ag's filled d levels too high, so such a compound's gap is typically 0.6 to 1.1 eV too narrow, and can close."], "caution": "Some of these results are doubtful; see the notes after them.", "structure": {"cell": {"a": 13.727, "b": 7.895, "c": 7.571}, "sites": [["Ag", "4a", 0, 0.1789, 0], ["In", "8b", 0.154, 0.3202, 0.4859], ["Sb", "4a", 0, 0.1376, 0.3532], ["Te", "8b", 0.168, 0.3369, 0.8666]], "relaxed_in": "r²SCAN+rVV10", "starting_structure": "a calculated one from the Alexandria database"}, "values": {"host_band_gap_eV": 0.47, "stable_charges": [0, -1], "transition_levels": [{"charges": "0/-1", "above_valence_band_eV": 0.07, "below_conduction_band_eV": 0.4, "kind": "shallow acceptor"}], "formation_energy_with_fermi_level_at_valence_band_top_eV": {"+1": 1.64, "0": 1.28, "-1": 1.35, "-2": 2.12, "-3": 3.07}, "formation_energy_with_fermi_level_in_mid_gap_eV": 1.11, "growth_for_these_energies": {"favours_the_defect": "most", "chemical_potentials_from_elements_at_0_K_eV": {"F": -3.64, "Te": -0.47}, "in_equilibrium_with": ["the phases into which the crystal would decompose, in its place", "elemental Sb", "solid InTe (structure by analogy)", "solid InF₃ from the Materials Project", "solid InSb from the Materials Project"]}}, "ground_state": {"method": "r²SCAN+rVV10", "program": "our DFT code", "energy_above_hull_meV_per_atom": 85, "magnetic_order": "none"}, "notes_on_the_results": {"notes": ["Charges from +1 to −3 were calculated, in a supercell of 48 atoms whose images lie 10.9 Å apart. There, at one mean-value k-point, away from Γ, VASP relaxed 21 defect structures with PBEsol, and then, with r²SCAN+rVV10, the best at each charge that the defect held. A relaxation stops, often at its first step in the second functional, once it is predicted to gain under 4 meV more in the first or 8 meV in the second, and that gain is counted. One that runs out of steps may have up to 50 meV left. The size correction (after Kumagai and Oba) uses a static permittivity of 13.1 to 16.0 by axis, from our DFT code's perturbation theory with r²SCAN. That functional gives this crystal a direct gap of only 0.37 eV, so the permittivity is a rough one, from a coarse k-mesh that avoids the points of high symmetry.", "Aligned by the mean electrostatic potential, HSE06's valence-band top lies 0.17 eV below r²SCAN+rVV10's, and its conduction-band bottom 0.06 eV above r²SCAN+rVV10's, whose gap is 0.24 eV with the supercell's settings. These values leave out spin–orbit coupling, which narrows the ground state's gap by 0.08 eV. Unless it is said below, a deep level stays put while those edges move, so its depth changes by that edge's shift.", "The level (0/−1) is shallow: no deeper state of its hole was found by a search that began in PBEsol, and a hydrogen-like model with a calculated band mass of 1 free-electron masses binds it by roughly 0.068 eV. No positive state was found to be stable in the gap (though the crossing (+1/−1) lies only 0.14 eV inside the valence band).", "At a charge of −1, it has 3 In at 2.13 to 2.84 Å, where Te had 1 Ag at 2.81 Å and 3 In at 2.86 to 2.89 Å (of which 1 Ag is now 3.94 Å away), and lies 1.3 Å off the site, and one In atom has moved 1.7 Å towards the defect's site.", "At a charge of +1 it or the atoms near it can rearrange, but the best such structure that was found misses being stable by 0.36 eV where it comes nearest: it has 2 In at 2.18 to 2.22 Å, where Te had 1 Ag at 2.81 Å and 3 In at 2.86 to 2.89 Å (of which 1 Ag is now 4.04 Å away and 1 In is now 4.15 Å away), and lies 1.1 Å off the site.", "These energies put the crystal 85 meV per atom above its competing phases of other formulas, so it is taken as level with them, which narrows the chemical potentials' range or fixes them.", "F₂ is taken as no richer than at 1000 K and 1 bar, and all else is at 0 K. No growth is in equilibrium with so unstable a crystal. Its own atoms' chemical potentials are on average 0.08 eV higher than those that are used, and one element's may be many times that, which would shift the formation energies, but not the levels.", "At a charge of −2 and −3, where it isn't stable, the last carriers may be the band's own, which only so small a cell holds near the defect. Only the nearest neighbours are listed, so longer bonds may be left out."], "on_the_method": {"known_error": "Twenty donors' levels were 0.15 eV from measured ones on average, but the seven deeper than 0.1 eV were 0.4 off and the worst 1.4; formation energies were 0.5 eV off for Schottky and Frenkel pairs, nearly all in halides, and a like calculation of neutral oxygen vacancies was 0.8 eV off."}}, "run_times": {"this_property": ["Our DFT code, r²SCAN single point, 2 runs (12 atoms): 17 s (3×3×3 k-mesh) and 32 s (96 k-points) on 4 vCPUs (AMD EPYC).", "Our DFT code, r²SCAN single point with band energies (12 atoms, 72 k-points, bands at 76 k-points): 24 s on 16 vCPUs (AMD EPYC).", "Our DFT code, r²SCAN single point with band energies, 5 runs (12 atoms, 72 k-points): from 34 s (bands at 7 k-points) to 37 s (bands at 10 k-points) on 4 vCPUs (AMD EPYC), summing to 2.9 min.", "Our DFT code, HSE06 single point with band energies, 2 runs (12 atoms, 36 k-points): 3.8 min (bands at 4 k-points) and 5.8 min (bands at 3 k-points) on 16 vCPUs (Intel Xeon).", "Our DFT code, HSE06 single point (12 atoms, 36 k-points): 4.2 min on 16 vCPUs (Intel Xeon).", "Our DFT code, r²SCAN single point with band energies (12 atoms, 60 k-points, bands at 4 k-points): 22 s on 4 vCPUs (Intel Xeon).", "Our DFT code, r²SCAN DFPT permittivity and Born charges with their ground state (12 atoms, 3×3×3 k-mesh): 3.1 min on 16 vCPUs (AMD EPYC).", "Our DFT code, r²SCAN DFPT Γ-point phonons with their ground state (12 atoms, 3×3×3 k-mesh): 54 min on 16 vCPUs (Intel Xeon).", "pydefect, finite-size charge corrections, 21 runs: 2 to 4 s each on 4 vCPUs (Intel Xeon), summing to 53 s.", "Its runs, timed or not, include those on the perfect crystal, and any on an element, but not those behind its hull of competing phases."]}}